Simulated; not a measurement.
{"formula": "Ba4YBi3O12", "space_group": "Im-3m", "property": "relaxed structure and formation energy", "method": {"name": "r²SCAN", "program": "dft", "known_error": "On oxides and halides in our tests, it missed measured formation enthalpies by 0.07 eV per atom and volumes by 1% on average. Its competing phases and elements may have used any of our builds. Put on one zero, their energies agreed within 0.13 meV per atom in nine of ten, but about one magnetic run in fifty ended in another state."}, "notes": ["A learned potential took the relaxation's first steps, and DFT finished it. No distortion of lower symmetry was looked for, except any that an order of spins or orbitals brings, so the crystal may be unstable against one.", "The values with spin–orbit coupling rest on a further run, with no atom moved. All the others leave it out. In our tests on four compounds of Pb, formation energies lay 0.12 eV per atom below measured enthalpies on average without the coupling, and 0.03 below with it.", "The hull is built from a list of measured and predicted phases of these elements, in the same method. Most of those were relaxed by a learned potential and then loosely by DFT, which in a few left the potential's cell as it was.", "In our tests the cohesive energies of 22 transition metals missed by 0.4 eV per atom on average, and a compound carries its elements' errors in proportion.", "Without spin–orbit coupling, which lowers free atoms of Tl, Pb, Bi and Po, the cohesive energy is too high.", "The states at the Fermi level are averaged over about 0.1 eV.", "A label such as O1 counts that element's sites, in the structure's order.", "The formation energy is relative to bcc Ba, hcp Y (ferromagnetic in r²SCAN, unlike the real metal; the moments lower that metal by about 40 meV per Y atom), rhombohedral Bi and O₂ molecules.", "Our list of phases has no other structure of this formula, so none was compared."], "caution": "Some of these results are doubtful; see the notes after them.", "structure": {"cell": {"a": 8.682}, "sites": [["Ba", "8c", 0.25, 0.25, 0.25], ["Y", "2a", 0, 0, 0], ["Bi", "6b", 0, 0.5, 0.5], ["O", "12d", 0.25, 0, 0.5], ["O", "12e", 0.2545, 0, 0]], "relaxed_in": "r²SCAN", "before_relaxation": {"source": "a calculated one from the Alexandria database", "space_group": "Im-3m", "cell": {"a": 8.798}, "sites": [["Ba", "8c", 0.25, 0.25, 0.25], ["Y", "2a", 0, 0, 0], ["Bi", "6b", 0, 0.5, 0.5], ["O", "12d", 0.25, 0, 0.5], ["O", "12e", 0.2537, 0, 0]]}}, "values": {"formation_energy_eV_per_atom": -2.286, "energy_above_hull_meV_per_atom": 48, "cohesive_energy_eV_per_atom": 4.95, "band_gap_eV": 0.0, "states_at_fermi_level_per_eV_per_atom": 0.19, "unenhanced_sommerfeld_coefficient_mJ_per_K2_per_mol_of_atoms": 0.45, "density_g_per_cm3": 7.4, "volume_Å3_per_atom": 16.36, "magnetic_order": "none", "formation_energy_with_spin_orbit_eV_per_atom": -2.214, "band_gap_with_spin_orbit_eV": 0.0, "states_at_fermi_level_with_spin_orbit_per_eV_per_atom": 0.19, "dimensions_of_bonding": 3, "is_polar": false, "nearest_neighbours_Å": {"Bi–O": 2.13, "Y–O": 2.21, "Ba–O": 3.07}, "neighbours": {"Ba": "12 O at 3.07 Å [BaO₁₂ cuboctahedron]", "Y": "6 O at 2.21 Å [YO₆ octahedron]", "Bi": "6 O (2 at 2.13 and 4 at 2.17 Å) [BiO₆ octahedron]", "O1": "2 Bi at 2.17 Å (180° apart) and 4 Ba at 3.07 Å", "O2": "1 Bi at 2.13 Å, 1 Y at 2.21 Å and 4 Ba at 3.07 Å"}, "shortest_distances_of_other_pairs_Å": {"Ba–Y": 3.76, "Ba–Bi": 3.76}, "lowest_mixture_of_other_formulas": [{"formula": "Ba10YBi9O30", "space_group": "P-1", "share_of_atoms": 0.625, "formation_energy_eV_per_atom": -2.13, "structure_is_by_analogy": true}, {"formula": "Ba2YBiO6", "space_group": "C2/m", "share_of_atoms": 0.375, "formation_energy_eV_per_atom": -2.674, "structure_is_by_analogy": true}], "energy_above_that_mixture_meV_per_atom": 48}, "notes_on_the_results": {"notes": ["Through its 12 O, Ba shares faces with 6 Ba, 2 Y and 6 Bi, and corners with 12 Ba. Through its 6 O, Y shares faces with 8 Ba, and corners with 6 Bi. Through its 6 O, Bi shares faces with 8 Ba, and corners with 2 Y and 4 Bi (Bi–O–Bi 180°).", "No lower state came from starting with parallel spins.", "Its Fermi level lies about 1.5 eV above a gap of about 0.3 eV, with 2 electrons between them for every 20 atoms.", "By the formula's charges, its Bi has a partly filled s shell, so in the real crystal those ions may split into two valences and open a gap. In our tests BaBiO₃, SrBiO₃ and BiO₂ were metals with one Bi site, but had gaps in lower forms with two."]}, "run_times": {"relaxation_and_ground_state": ["The learned potential PET-MAD, first guess at the structure, which DFT may not use (20 atoms): 14 s on 4 vCPUs (Intel Xeon).", "r²SCAN single point, 5 runs (20 atoms): from 8 s (4×4×4 k-mesh, light settings) to 16 s (7×7×7 k-mesh) on 4 vCPUs (AMD EPYC), summing to 67 s.", "r²SCAN relaxation (20 atoms, 5×5×5 k-mesh, 5 steps): 8 s on 16 vCPUs (AMD EPYC).", "r²SCAN single point with band energies (20 atoms, 6×6×6 k-mesh, bands at 47 k-points): 9 s on 16 vCPUs (AMD EPYC).", "r²SCAN single point with density of states (20 atoms, 4×4×4 k-mesh, 8×8×8 k-mesh for the density of states): 10 s on 16 vCPUs (AMD EPYC).", "r²SCAN+SOC single point with density of states (20 atoms, 4×4×4 k-mesh, 8×8×8 k-mesh for the density of states): 20 s on 16 vCPUs (AMD EPYC).", "Together these used 18 vCPU-minutes."]}}